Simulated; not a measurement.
{"formula": "Cs3BiO4", "space_group": "Imm2", "property": "band gap", "method": {"name": "HSE06, without phonons or spin–orbit coupling, but for the values that name the coupling", "program": "dft", "known_error": "In our tests on 150 semiconductors to which it gave 1 to 4 eV, HSE06 missed the measured gap by 0.3 eV on average, and was up to about 1 eV too narrow in ionic ones."}, "notes": ["The change that spin–orbit coupling makes to the gap is from HSE06 made self-consistent with it."], "caution": "The crystal's structure or ground state is in some doubt; see the notes after the results.", "structure": {"cell": {"a": 6.635, "b": 9.184, "c": 6.959}, "sites": [["Cs", "2a", 0, 0, 0], ["Cs", "4d", 0, 0.2377, 0.4876], ["Bi", "2b", 0, 0.5, 0.0317], ["O", "4c", 0.256, 0, 0.6989], ["O", "4d", 0, 0.3174, 0.8751]], "relaxed_in": "r²SCAN+rVV10", "starting_structure": "a calculated one from the Open Quantum Materials Database"}, "values": {"band_gap_eV": 3.64, "gap_type": "direct", "valence_top_at": "Γ", "conduction_bottom_at": "Γ", "least_direct_gap_eV": 3.64, "band_gap_with_spin_orbit_eV": 3.63, "least_direct_gap_with_spin_orbit_eV": 3.63}, "ground_state": {"method": "r²SCAN+rVV10", "program": "dft", "energy_above_hull_meV_per_atom": 62, "band_gap_eV": 2.56, "band_gap_with_spin_orbit_eV": 2.57, "magnetic_order": "none"}, "notes_on_the_results": {"notes": ["The remaining notes are on the crystal's structure and ground state.", "The crystal lies 62 meV per atom above another structure of this formula, one built by analogy with a form of K₃BiO₄, in space group P-1."]}, "run_times": {"this_property": ["HSE06 single point with band energies (8 atoms, 48 k-points, bands at 3 k-points): 20 s on 16 vCPUs (Intel Xeon).", "HSE06 single point (8 atoms, 16 k-points): 23 s on 16 vCPUs (Intel Xeon).", "HSE06+SOC single point (8 atoms, 16 k-points): 93 s on 16 vCPUs (Intel Xeon).", "Together these used 36 vCPU-minutes."]}}